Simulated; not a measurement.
{"material": "amorphous In₁₇Te₇₅Se₈", "nominal_atomic_percent": {"In": 17.0, "Se": 8.0, "Te": 75.0}, "how_its_cells_were_made": "A learned potential (a NEP) cooled 6 melts of about 100 atoms (starting temperature 1200 K) at 0.7 K/ps, under 0.3 GPa, and another, PET-MAD, annealed them. VASP, in r²SCAN+rVV10 without spin, then relaxed each glass's atoms and volume at 0 K. The melts were cooled under a load, which was chosen to bring six trial glasses near their measured densities. So fast a quench leaves more disorder than a real glass has, and the composition may really crystallise or unmix.", "cell": "Number 1 of 6. One cell's values scatter about the glass's.", "atoms_in_the_cell": {"In": 16, "Se": 8, "Te": 73}, "structure": {"method": "A learned potential's quench, last relaxed in r²SCAN+rVV10 by our DFT code.", "cubic_cell_side_angstrom": 15.12, "positions_angstrom": {"In": [[0.26, 7.13, 8.54], [3.65, 6.65, 3.79], [2.9, 2.94, 3.22], [2.41, 10.2, 4.56], [13.05, 0.47, 13.35], [12.12, 9.47, 8.85], [3.93, 9.98, 10.29], [7.67, 11.03, 14.16], [12.09, 12.21, 12.96], [1.59, 13.08, 12.74], [6.49, 4.24, 4.6], [7.67, 9.41, 10.09], [10.71, 8.71, 13.23], [0.05, 8.75, 11.95], [0.35, 11.94, 9.45], [9.04, 8.33, 5.87]], "Se": [[2.36, 7.82, 5.68], [3.97, 4.23, 5.28], [13.8, 13.5, 14.85], [14.65, 11.44, 12.03], [11.11, 10.41, 11.19], [13.46, 7.51, 10.31], [11.21, 14.43, 11.99], [1.48, 9.17, 9.69]], "Te": [[7.32, 3.7, 12.62], [13.47, 3.35, 10.57], [6.28, 10.47, 3.26], [2.74, 5.22, 1.46], [4.4, 0.92, 1.82], [3.99, 1.63, 11.0], [10.55, 1.02, 5.89], [0.5, 0.58, 12.13], [14.44, 5.05, 2.57], [8.94, 13.97, 9.06], [13.24, 8.93, 1.31], [5.96, 11.71, 7.12], [5.5, 4.83, 0.84], [11.79, 7.23, 7.01], [6.84, 8.28, 14.52], [2.03, 8.14, 13.9], [3.86, 9.51, 2.25], [9.32, 10.32, 7.98], [9.24, 7.39, 0.62], [0.54, 10.36, 1.1], [14.4, 7.5, 5.9], [10.26, 6.25, 9.88], [8.61, 12.74, 4.69], [4.15, 9.86, 13.12], [3.06, 12.42, 15.02], [13.19, 7.53, 14.02], [8.77, 5.35, 6.06], [1.06, 1.74, 14.92], [0.46, 1.75, 4.01], [2.24, 14.23, 1.88], [14.78, 4.67, 5.28], [6.41, 12.88, 0.76], [14.67, 14.8, 9.38], [4.1, 1.53, 13.94], [14.02, 10.94, 7.31], [2.98, 12.7, 10.25], [2.06, 4.99, 8.66], [12.42, 14.04, 6.34], [1.88, 14.89, 5.44], [8.89, 1.49, 9.85], [2.66, 1.13, 7.78], [7.88, 5.4, 8.69], [6.47, 1.41, 7.29], [6.16, 9.02, 5.68], [11.11, 11.51, 4.75], [6.4, 6.52, 2.93], [8.64, 13.79, 2.1], [8.49, 7.32, 11.95], [15.12, 11.34, 3.64], [10.1, 4.27, 3.05], [15.06, 4.2, 14.23], [9.86, 1.29, 0.25], [0.93, 4.7, 11.6], [6.0, 14.27, 8.76], [3.53, 5.91, 12.43], [8.97, 4.56, 0.46], [11.95, 13.86, 9.15], [5.45, 8.06, 9.04], [11.33, 4.31, 12.09], [6.9, 1.11, 13.27], [10.38, 10.99, 14.95], [11.97, 6.42, 2.83], [10.08, 9.18, 3.4], [11.68, 0.88, 2.35], [12.27, 2.92, 14.51], [7.57, 1.92, 3.54], [3.21, 11.97, 6.61], [6.74, 11.62, 11.59], [0.41, 2.76, 8.21], [5.71, 0.33, 4.82], [10.89, 2.49, 8.12], [12.46, 13.41, 1.96], [5.08, 4.1, 10.75]]}}, "density": {"method": "The volume that VASP's r²SCAN+rVV10 gave after the learned potential's quench.", "known_error": "It was about 4% under the measured density in 32 chalcogenide glasses and films.", "g_per_cm3": 5.66}, "thermal_conductivity": {"method": "Calculated by the harmonic theory of Allen and Feldman, in r²SCAN+rVV10 without spin, by our plane-wave PAW DFT code. That relaxed the cell's atoms again at its volume, to 0.003 eV/Å, and found its force constants by perturbation theory, at 300 eV and Γ. They were interpolated to 4×4×4 wavevectors. The long-ranged forces of the Born charges are left out in this cell, and the levels there are smeared by 0.05 eV. A mode's diffusivity sums its couplings to the others by the heat flux, and we gave that sum's delta function a Gaussian's standard deviation of 0.27 meV, which is four spacings of the lower half of the modes. The modes have Bose–Einstein statistics, and the structure is frozen at every temperature. Anharmonicity, the long free paths of sound waves, any electrons' heat and a film's interfaces are left out.", "known_error": "It usually reads low, and it failed its check on changes. For about 35 chalcogenide glasses and films at room temperature, it gave a median of about 0.75 of the measured value, and 0.6 to 1.15 for eight in ten. Most bulk selenides read about 0.7, as did Ge₂Sb₂Te₅, the best-measured film, while one laboratory's films and two Te-rich glasses mostly read high. It followed the changes among bulk Ge–Ga–Se glasses, but among like tellurides it did worse than assuming none. Other temperatures are unchecked, and many such glasses soften or crystallise below 600 K.", "cautions": ["Some of these results are doubtful; see the notes after them."], "at_300_k_w_per_m_k": 0.14, "along_x_y_and_z_at_300_k_w_per_m_k": [0.149, 0.13, 0.14], "by_temperature_w_per_m_k": {"100 K": 0.132, "150 K": 0.137, "200 K": 0.138, "250 K": 0.139, "300 K": 0.14, "400 K": 0.14, "500 K": 0.14, "600 K": 0.14}, "notes_on_the_results": {"cautions": ["In this cell, some interpolated modes away from Γ are imaginary, and are left out.", "Its response to a field was very uneven, or off by over 10% by the program's estimate, so it was run again without the field."]}}, "run_times": ["r²SCAN+rVV10 relaxation, perturbation theory with a field and Allen–Feldman sums in our DFT code (97 atoms): 2,981 s on 16 vCPUs (AMD EPYC).", "r²SCAN+rVV10 relaxation, perturbation theory and Allen–Feldman sums in our DFT code (97 atoms): 2,715 s on 16 vCPUs (AMD EPYC)."]}